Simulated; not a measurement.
{"reaction": "[Ba(OiPr)2]2 → 2 Ba(OiPr)2", "what": "Splitting the dimer of diisopropoxobarium, in the gas", "ligands": {"OiPr": "isopropoxo"}, "about": "Each species is calculated as one uncharged molecule in vacuum, in its lowest form found, whatever its form in a real solid, liquid or vapour. Molecules are chosen to fill series, and some have never been made.", "series": ["Splitting the dimer of M(OiPr)2, in the gas", "Splitting the dimer of BaZ2, in the gas"], "method": {"program": "The DFT code, in Gaussian basis sets, with all electrons and scalar relativity (X2C).", "structures": "Shapes, conformers and spins were searched with the learned potential OrbMol-v2. The lowest few of each spin were then relaxed in PBE0-D3(BJ), which also gave the harmonic vibrations. That used x2c-TZVPPall on C and H, and the energies' basis on other atoms.", "energies": "Single points on those structures, each with a search for lower electronic states, in x2c-TZVPPall (quadruple zeta from K on) with added diffuse functions, and with no counterpoise correction. Open shells are unrestricted, and so is a singlet where that lowers it. Each species has the spin that is lowest in ωB97M-V, which is the main method. ωB97M(2) is a double hybrid.", "thermal_terms": "An ideal gas at 1 bar, of rigid rotors with PBE0-D3(BJ)'s unscaled harmonic vibrations. The entropy of modes under about 100 cm⁻¹ is damped by Grimme's formula. Only one conformer counts, so entropies and free energies of floppy molecules are rough. All the methods share these terms, and the spin–orbit shift.", "charges_and_bond_orders": "Intrinsic charges and spin populations come from the DFT code's own form of intrinsic atomic orbitals, and bond orders are Wiberg–Mayer indices in similar orbitals.", "spin_orbit_coupling": "Its shift is that of self-consistent two-component PBE0, in a triple-zeta basis with spin–orbit core potentials on heavy atoms. A light degenerate radical has its first-order lowering instead, and a free F, Cl or Br atom has its hydride's shift plus that lowering (an atom's from the DFT code's built-in PBE atom)."}, "check_against_measurements": "This reaction counts as unchecked, as the check had too few cases like it. On 20 measured enthalpies of splitting dimers (halides of Li, Na, K, Al, Ga, In, Sn and Fe, and Al2Me6), ωB97M-V is off by a mean of 5 kJ/mol (3.1%), and passes the marks that were set beforehand.", "check_of_the_search": "Of 139 random reactions that were searched again, with 2.5 times the effort and other random starts, 0 of 263 species and 2 of 32 saddles came out over 4 kJ/mol lower. The largest fall in a barrier was 41 kJ/mol (13%). The reaction enthalpies moved by a mean of 0.1 kJ/mol (0.04%). That leaves out 1 whose repeat hadn't ended.", "products_less_reactants": {"enthalpy_at_298_K_kJ_per_mol": {"ωB97M-V": 222.2, "PBE0-D3(BJ)": 203.5, "r²SCAN-D4": 206.4, "ωB97M(2)": 220.4}, "agreement": "The 4 values agree on its sign. They span 19 kJ/mol, or 8% of ωB97M-V's.", "its_parts_kJ_per_mol": {"ωB97M-V electronic energy": 225.7, "spin–orbit shift": 0.0, "PBE0-D3(BJ) zero-point energy": -2.0, "heating to 298 K": -1.5}, "PBE0-D3(BJ)_entropy_at_298_K_J_per_mol_K": 231, "ωB97M-V_Gibbs_energy_at_1_bar_kJ_per_mol": {"298 K": 153, "500 K": 105, "700 K": 56}, "D3(BJ)_dispersion's_part_of_PBE0's_value_kJ_per_mol": 37.0}, "ceilings_on_the_rate": {"method": "A rough ceiling, as no path was searched: the equilibrium constant, times the rate at which the two products would rejoin if every collision of hard spheres 5 Å across did so, and at most kT/h. A barrier to rejoining, a change of spin or the need to line up makes the real rate lower, perhaps by powers of ten. It's the forward rate alone, in the high-pressure limit, so a small molecule at a reactor's pressure can be far slower, and a surface far faster. The rates aren't checked against measurements, and an error of 10 kJ/mol changes one 8-fold at 300 °C. The methods share their entropies, whose error can be tenfold too, and isn't in the spread.", "200 °C": {"log10_of_the_rate_per_s": {"ωB97M-V": -3.0, "PBE0-D3(BJ)": -1.0, "r²SCAN-D4": -1.3, "ωB97M(2)": -2.8}, "spread_across_methods_in_powers_of_ten": 2.1, "in_ωB97M-V": {"set_by": "the products' parting", "ΔH_kJ_per_mol": 219, "log10_of_the_prefactor_of_exp(−ΔH/RT)_per_s": 21.2}}, "300 °C": {"log10_of_the_rate_per_s": {"ωB97M-V": 1.3, "PBE0-D3(BJ)": 3.0, "r²SCAN-D4": 2.7, "ωB97M(2)": 1.4}, "spread_across_methods_in_powers_of_ten": 1.7, "in_ωB97M-V": {"set_by": "the products' parting", "ΔH_kJ_per_mol": 218, "log10_of_the_prefactor_of_exp(−ΔH/RT)_per_s": 21.1}}, "400 °C": {"log10_of_the_rate_per_s": {"ωB97M-V": 4.3, "PBE0-D3(BJ)": 5.7, "r²SCAN-D4": 5.5, "ωB97M(2)": 4.4}, "spread_across_methods_in_powers_of_ten": 1.5, "in_ωB97M-V": {"set_by": "the products' parting", "ΔH_kJ_per_mol": 216, "log10_of_the_prefactor_of_exp(−ΔH/RT)_per_s": 21.0}}}, "species": [{"species": "[Ba(OiPr)2]2", "name": "diisopropoxobarium dimer", "formula": "C12H28Ba2O4", "spin": "singlet", "starts_relaxed": {"by the learned potential": 116, "by DFT, until clearly higher": 4}, "in_PBE0-D3(BJ)": {"bonds_to_the_centre": [{"ligand": "OiPr", "count": 1, "binds": "bridging", "distances_Å": {"Ba–O": [2.388, 2.661]}, "sum_of_those_bonds'_orders": 0.36, "ligand's_intrinsic_charge_e": -0.93}, {"ligand": "OiPr", "count": 1, "binds": "bridging", "distances_Å": {"Ba–O": [2.448, 2.627]}, "sum_of_those_bonds'_orders": 0.35, "ligand's_intrinsic_charge_e": -0.93}, {"ligand": "OiPr", "count": 1, "binds": "bridging", "distances_Å": {"Ba–O": [2.35, 2.803]}, "sum_of_those_bonds'_orders": 0.31, "ligand's_intrinsic_charge_e": -0.95}, {"ligand": "OiPr", "count": 1, "distances_Å": {"Ba–O": 2.3}, "bond_order": 0.29, "relaxed_force_constant_N_per_m": 151, "ligand's_intrinsic_charge_e": -0.96}], "angles_degrees": {"O–Ba–O": [71, 72, 73, 109, 125, 163]}, "distance_between_the_centres_Å": 3.517, "bond_order_between_the_centres": 0.0, "centre's_charge_e": {"intrinsic": 1.89, "Bader": 1.62}, "dipole_moment_D": 8.33, "highest_filled_level_eV": -5.66, "orbital_gap_eV": 4.64, "zero_point_energy_kJ_per_mol": 1015.3, "entropy_at_298_K_J_per_mol_K": 780, "strongest_harmonic_infrared_bands_[cm⁻¹,km/mol]": [[1020, 218], [1184, 223], [1204, 283], [3105, 228], [3114, 283]], "atoms_Å": "Ba 0.000 0.000 0.000; C -0.742 3.595 -0.496; C -1.768 2.803 -1.299; C -3.027 2.569 -0.474; O -1.229 1.596 -1.739; H 0.173 3.724 -1.078; H -0.501 3.075 0.438; H -1.119 4.584 -0.224; H -2.051 3.423 -2.169; H -3.487 3.510 -0.162; H -2.783 1.998 0.428; H -3.760 2.001 -1.051; C -3.085 -1.731 0.111; C -2.638 -2.097 -1.298; C -3.686 -1.640 -2.311; O -1.391 -1.560 -1.592; H -3.188 -0.646 0.213; H -2.358 -2.075 0.851; H -4.048 -2.181 0.365; H -2.591 -3.199 -1.354; H -3.404 -1.944 -3.326; H -3.790 -0.549 -2.276; H -4.670 -2.071 -2.112; Ba -0.808 -0.044 -3.423; C 3.348 1.129 -2.506; C 2.658 -0.162 -2.084; C 3.394 -1.381 -2.621; O 1.332 -0.168 -2.461; H 4.383 1.173 -2.158; H 3.347 1.203 -3.597; H 2.810 1.993 -2.110; H 2.749 -0.213 -0.969; H 4.431 -1.417 -2.278; H 3.394 -1.355 -3.715; H 2.890 -2.296 -2.305; C -1.158 2.472 3.520; C -1.104 0.955 3.372; C -2.485 0.349 3.598; O -0.605 0.595 2.138; H -0.166 2.900 3.358; H -1.836 2.894 2.772; H -1.508 2.774 4.511; H -0.446 0.573 4.175; H -3.183 0.726 2.843; H -2.439 -0.738 3.502; H -2.884 0.593 4.587"}}, {"species": "Ba(OiPr)2", "name": "diisopropoxobarium", "formula": "C6H14BaO2", "spin": "singlet", "starts_relaxed": {"by the learned potential": 32, "by DFT, until clearly higher": 3}, "in_PBE0-D3(BJ)": {"bonds_to_the_centre": [{"ligand": "OiPr", "count": 2, "distances_Å": {"Ba–O": 2.253}, "bond_order": 0.33, "relaxed_force_constant_N_per_m": 175, "ligand's_intrinsic_charge_e": -0.97}], "angles_degrees": {"O–Ba–O": [118]}, "centre's_charge_e": {"intrinsic": 1.94, "Bader": 1.58}, "dipole_moment_D": 5.69, "highest_filled_level_eV": -6.2, "orbital_gap_eV": 5.06, "zero_point_energy_kJ_per_mol": 506.6, "entropy_at_298_K_J_per_mol_K": 505, "strongest_harmonic_infrared_bands_[cm⁻¹,km/mol]": [[1018, 228], [1192, 300], [1211, 208], [2916, 218], [3112, 161]], "atoms_Å": "Ba 0.000 0.000 0.000; C -0.612 0.499 4.125; C -0.165 1.635 3.214; C -1.151 2.794 3.272; O -0.006 1.192 1.912; H -1.582 0.117 3.793; H 0.105 -0.323 4.085; H -0.707 0.823 5.165; H 0.802 2.007 3.600; H -0.819 3.604 2.620; H -1.256 3.188 4.287; H -2.135 2.461 2.929; C -0.502 -3.752 1.879; C -1.141 -3.375 0.548; C -2.659 -3.365 0.663; O -0.674 -2.147 0.110; H -0.835 -4.734 2.226; H -0.764 -3.010 2.639; H 0.585 -3.773 1.783; H -0.870 -4.157 -0.184; H -2.970 -2.624 1.406; H -3.050 -4.340 0.967; H -3.108 -3.098 -0.295"}}], "notes_on_the_results": {"remarks": ["The dimer is bridged by 3 OiPr."]}, "run_times": ["search over shapes, conformers and spins, with the learned potential OrbMol-v2, 2 runs (23 to 46 atoms): 59 to 986 s each on 4 vCPUs (AMD EPYC, Intel Xeon).", "PBE0-D3(BJ) relaxations and vibrations, in the DFT code (46 atoms): 1,373 s on 32 vCPUs (AMD EPYC).", "single points in four functionals, with PBE0's charges and bond orders, in the DFT code (46 atoms): 327 s on 32 vCPUs (AMD EPYC).", "PBE0-D3(BJ) relaxations and vibrations, in the DFT code (23 atoms): 614 s on 8 vCPUs (AMD EPYC).", "single points in four functionals, with PBE0's charges and bond orders, in the DFT code (23 atoms): 127 s on 8 vCPUs (AMD EPYC).", "PBE0 single points without and with spin–orbit coupling, in the DFT code (46 atoms): 50 s on 16 vCPUs (AMD EPYC).", "PBE0 single points without and with spin–orbit coupling, in the DFT code (23 atoms): 10 s on 8 vCPUs (AMD EPYC)."]}